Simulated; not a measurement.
{"formula": "Ba6Fe25S27", "space_group": "P-4m2", "property": "pair of antisites", "of": {"defect": "Ba and Fe on each other's sites", "charge": 0}, "method": {"name": "r²SCAN supercell, relaxed in a fixed cell", "program": "dft", "known_error": "It wasn't checked against measurement; in our tests larger cells changed it by up to 0.52 eV, and may change it by more where the two atoms aren't neighbours or leave their sites."}, "notes": ["Only the neutral defect was calculated, though in a crystal with a gap a charged one may cost less.", "An element's sites are numbered in the order in which the structure lists them.", "The remaining notes are on the crystal's structure and ground state.", "r²SCAN's large moments can open a gap in a chalcogenide or pnictide of Fe, Co or Ni that is really a metal, as FeSe is, though a real gap may also be over twice as wide.", "r²SCAN can choose the wrong magnetic order, or give one to a crystal that really has none.", "r²SCAN puts the magnetic metals Cr, Fe and Co too low in energy beside many of their compounds, so this crystal's energy above the hull may be too high."], "caution": "The crystal's structure or ground state is in some doubt; see the notes after the results.", "structure": {"cell": {"a": 10.348, "c": 10.442}, "sites": [["Ba", "2e", 0, 0, 0.2006], ["Ba", "4j", 0.3038, 0, 0.4999], ["Fe", "1b", 0.5, 0.5, 0], ["Fe", "8l", 0.1279, 0.371, 0.1327], ["Fe", "8l", 0.1275, 0.3735, 0.8701], ["Fe", "8l", 0.3756, 0.3758, 0.6243], ["S", "1d", 0, 0, 0.5], ["S", "2f", 0.5, 0.5, 0.2294], ["S", "2g", 0, 0.5, 0.2655], ["S", "2g", 0, 0.5, 0.735], ["S", "4j", 0.2447, 0, 0.9993], ["S", "4k", 0.2322, 0.5, 0.5001], ["S", "4k", 0.2558, 0.5, 0.0017], ["S", "8l", 0.2283, 0.229, 0.7288]], "relaxed_in": "r²SCAN", "starting_structure": "a measured one from the Crystallography Open Database"}, "values": {"energy_to_exchange_two_nearby_atoms_eV": null}, "ground_state": {"method": "r²SCAN", "program": "dft", "energy_above_hull_meV_per_atom": 34, "magnetic_order": "ferrimagnetic"}, "notes_on_the_results": {"notes": ["Its energy isn't settled. With both atoms back on their own sites, the supercell doesn't return to the crystal's state, but stays 0.32 eV above it. In a supercell of 116 atoms that repeats every 14.6 Å, the calculation gave 3.93 eV for the exchange of Ba2–Fe2 (4.12 Å). Relaxed again without the swap, the supercell stays 0.32 eV above the undistorted crystal, so the swap is set against the undistorted one, with only 0.05 eV taken off for that. The cell's net moment changed by −0.31 μB. A lone swap's energy in this crystal may be very different, so nothing here counts as a value. A learned potential (PET-OMat) gave DFT its first guess.", "The remaining notes are on the crystal's structure and ground state.", "Its volume ends 5% larger than in the measured structure from which it began, which is beyond the usual error.", "The crystal's structure is within 0.1 Å of space group P4/mmm.", "The crystal's relaxation began in space group Pm-3m with 58 atoms in the primitive cell, and didn't keep that symmetry."]}, "run_times": {"this_property": ["The learned potential PET-OMat, relaxations of a supercell with an antisite pair (116 atoms, 8 defect positions): 5.5 min on 16 vCPUs (AMD EPYC).", "r²SCAN relaxation in a fixed cell, 4 runs (116 atoms, 2×2×2 k-mesh, spin-polarised): from 3.8 min (6 steps) to 19 min (10 steps) on 16 vCPUs (AMD EPYC), summing to 45 min.", "r²SCAN single point, 10 runs (spin-polarised): from 39 s (58 atoms, 16 k-points) to 10 min (116 atoms, 3×3×3 k-mesh) on 16 vCPUs (AMD EPYC), summing to 44 min.", "Together these used 25 vCPU-hours.", "Its runs, timed or not, include those on the perfect crystal."]}}